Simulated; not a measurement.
{"formula": "Y2Si2O7", "space_group": "Pnma", "property": "Seebeck coefficient against doping and temperature", "of": {"carriers": "electrons"}, "method": {"name": "Boltzmann equation at a constant relaxation time, on r²SCAN's bands with spin–orbit coupling", "program": "The DFT code and BoltzTraP2 26.3.1", "known_error": "In our only tests with gaps over 1 eV in r²SCAN, on three oxides and TiCoSb, whose gaps reach 2.2 eV, it fell short of all 14 measured coefficients, typically by a third. Our checks add no k-points between the lines that a note describes, so a value can occasionally be off by several times what they show, above all where many bands cross near an edge, as in a supercell."}, "notes": ["Each mass is that of one parabolic band with as many electrons and the same conductivity or Seebeck coefficient.", "The values without an axis are for grains of all orientations side by side.", "While one sign of carrier conducts, the coefficient depends on how the relaxation time changes with energy, and not on its length. The second set of values has scattering in proportion to the density of states, which in doped crystals missed measurements by more, nearly always falling short, and sometimes had the wrong sign.", "The highest power factor is sought among the dopings of 10¹⁷ to 10²¹ per cm³ that give the coefficient the carriers' own sign, and leave the Fermi level within 0.5 eV of the gap.", "Doping only moves the Fermi level in the static crystal's bands, which is crude at 10²¹ per cm³. Phonon drag and polarons are left out, and whether the crystal can be so doped or so heated isn't calculated.", "The remaining notes are on the crystal's structure and ground state.", "The gap in r²SCAN is typically 20 to 30% too narrow, by our tests."], "caution": "The crystal's structure or ground state is in some doubt; see the notes after the results.", "values": {"net_doping_per_cm3": [1e+18, 1e+19, 1e+20, 1e+21], "seebeck_coefficient_microvolt_per_K": {"300 K": [-399, -209, -66, -19], "600 K": [-490, -295, -123, -34], "900 K": [-555, -358, -178, -60]}, "seebeck_coefficient_with_scattering_by_density_of_states_microvolt_per_K": {"300 K": [-354, -167, -40, 108], "600 K": [-440, -246, -79, 63], "900 K": [-499, -303, -122, 26]}, "seebeck_coefficient_by_axis_microvolt_per_K": {"a": {"300 K": [-399, -209, -67, null], "600 K": [-491, -296, -124, -28], "900 K": [-555, -359, -178, -54]}, "b": {"300 K": [-400, -209, -67, -30], "600 K": [-492, -297, -127, -47], "900 K": [-560, -364, -185, -74]}, "c": {"300 K": [-399, -208, -65, -9], "600 K": [-488, -292, -118, -20], "900 K": [-548, -352, -169, -46]}}, "conductivity_over_relaxation_time_1e18_per_ohm_m_s": {"300 K": [0.057, 0.57, 5.3, 22], "600 K": [0.054, 0.54, 4.9, 19], "900 K": [0.043, 0.42, 3.7, 15]}, "conductivity_over_relaxation_time_by_axis_1e18_per_ohm_m_s": {"a": {"300 K": [0.055, 0.54, 5.1, null], "600 K": [0.052, 0.51, 4.8, 18], "900 K": [0.041, 0.41, 3.6, 14]}, "b": {"300 K": [0.061, 0.61, 5.8, 27], "600 K": [0.058, 0.58, 5.4, 23], "900 K": [0.047, 0.47, 4.1, 18]}, "c": {"300 K": [0.055, 0.55, 5.1, 17], "600 K": [0.052, 0.51, 4.7, 15], "900 K": [0.04, 0.4, 3.4, 12]}}, "fermi_level_above_the_conduction_band_bottom_eV": {"300 K": [-0.05, 0.01, 0.15, 0.43], "600 K": [-0.17, -0.04, 0.13, 0.39], "900 K": [-0.31, -0.13, 0.08, 0.33]}, "conductivity_mass_in_electron_masses": {"300 K": [0.49, 0.5, 0.53, 1.3], "600 K": [0.52, 0.53, 0.57, 1.5], "900 K": [0.66, 0.67, 0.76, 1.9]}, "seebeck_mass_in_electron_masses": {"300 K": [0.48, 0.48, 0.49, 0.64], "600 K": [0.49, 0.49, 0.5, 0.57], "900 K": [0.54, 0.54, 0.57, 0.68]}, "highest_power_factor_over_relaxation_time_1e10_W_per_m_K2_s": {"300 K": 2.8, "600 K": 7.6, "900 K": 12}, "doping_at_that_power_factor_per_cm3": {"300 K": 3e+19, "600 K": 8e+19, "900 K": 1e+20}, "seebeck_coefficient_at_that_power_factor_microvolt_per_K": {"300 K": -136, "600 K": -140, "900 K": -160}, "gap_of_these_bands_eV": 5.95}, "structure": {"cell": {"a": 13.68, "b": 8.154, "c": 5.032}, "sites": [["Y", "8d", 0.1255, 0.0096, 0.1605], ["Si", "4c", 0.1812, 0.25, 0.6222], ["Si", "4c", 0.4595, 0.25, 0.1246], ["O", "4c", 0.0797, 0.25, 0.4391], ["O", "4c", 0.1552, 0.25, 0.9336], ["O", "4c", 0.3995, 0.25, 0.8482], ["O", "8d", 0.0476, 0.5812, 0.7913], ["O", "8d", 0.2328, 0.0858, 0.5115]], "relaxed_in": "r²SCAN", "starting_structure": "a calculated one from the Materials Project"}, "ground_state": {"method": "r²SCAN", "program": "dft", "energy_above_hull_meV_per_atom": 5, "magnetic_order": "none"}, "notes_on_the_results": {"notes": ["The bands have a gap of 5.95 eV, against a gap of 5.95 eV without spin–orbit coupling.", "The sums count the calculated bands' states within 1.2 eV of the band edges, with BoltzTraP2's limit on the Fermi function's argument (fd._FD_XMAX) set to 60. For the second set, our script finds the mean squared velocity at each energy in bins of 0.005 meV, on up to eight randomly shifted k-meshes.", "BoltzTraP2 interpolated the bands from 306 k-points that symmetry leaves distinct, and misses further points near the edges by about 2 meV. The crystal's lattice planes lie up to 13.7 Å apart, so each k-point near a band edge was put on a line of 16 across the zone, at right angles to those planes. As a check, the sums were repeated with lines of half as many, and with a Fourier series that is smoother from one line to the next, each time with other random shifts. That changes the given tables of Seebeck coefficients and conductivities by 4% or less, with a coefficient's size taken as at least 86 μV/K and at most 500. Any that it changes by over 5%, or doesn't give, is null, as is an axis's coefficient wherever its conductivity is. So is any mass or power factor that rests on one, or itself changes by over 10%, or whose best doping isn't settled.", "The remaining notes are on the crystal's structure and ground state.", "The crystal lies 5 meV per atom above another structure of this formula, a measured one (COD 2013549) in space group C2/m."]}, "run_times": {"this_property": ["r²SCAN+SOC single point with band energies, 3 runs (44 atoms, 24 k-points): from 49 s (bands at 22 k-points) to 91 s (bands at 50 k-points) on 16 vCPUs, summing to 3.6 min.", "r²SCAN+SOC single point with band energies, 2 runs (44 atoms, 24 k-points, bands at 118 k-points): 3.0 to 6.8 min each on 16 vCPUs (Intel Xeon).", "BoltzTraP2, band interpolation and Boltzmann transport, 3 runs (44 atoms, 38 bands): from 20 s (165 irreducible k-points) to 29 s (306 irreducible k-points) on 4 vCPUs (Intel Xeon), summing to 72 s.", "Together these used 3.7 vCPU-hours."]}}